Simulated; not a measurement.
{"formula": "ZnAl2O4", "space_group": "Fd-3m", "property": "vacancy", "of": {"defect": "O vacancy", "charge": 0}, "method": {"name": "r²SCAN supercell, relaxed in a fixed cell", "program": "dft", "known_error": "In 25 pure metals the vacancy's energy was 0.3 eV from the measured one on average and up to 1.1 eV off, and O's in twelve oxides 0.8 eV and up to 1.9; no alloy or metallic compound was checked, and of magnetic compounds only two oxides, whose O vacancies were 0.3 and 0.9 eV too high."}, "notes": ["It is in a supercell of 112 atoms that repeats every 11.4 Å.", "In the compound the chemical potential of O is at most its element's, and wherever it is lower, the vacancy costs less by as much.", "Only the neutral defect was calculated, though in a crystal with a gap a charged one may cost less.", "The remaining notes are on the crystal's structure and ground state.", "The gap in r²SCAN is typically 20 to 30% too narrow, by our tests."], "values": {"formation_energy_with_its_atom_put_in_its_element_eV": 6.29, "the_same_with_no_atom_moved_eV": 6.82, "element_as": "O₂ molecules", "change_of_net_moment_muB": 0.0}, "structure": {"origin_choice": 2, "cell": {"a": 8.079}, "sites": [["Zn", "8a", 0.125, 0.125, 0.125], ["Al", "16d", 0.5, 0.5, 0.5], ["O", "32e", 0.2641, 0.2641, 0.2641]], "relaxed_in": "r²SCAN", "starting_structure": "a measured one from the Crystallography Open Database"}, "ground_state": {"method": "r²SCAN", "program": "dft", "energy_above_hull_meV_per_atom": 0, "magnetic_order": "none"}, "notes_on_the_results": {"notes": ["Relaxing moves the nearest atoms: 3 Al by 0.03 Å outwards on average; 1 Zn by 0.45 Å inwards.", "The crystal's gap in r²SCAN is 4.77 eV, and the vacancy leaves 2.0 electrons in it, about 1.7 eV above the valence band.", "A learned potential (PET-OMat) gave DFT its first guess, and found no other low minimum by pushing the atoms around this vacancy. From the undistorted crystal, DFT reached the same energy."]}, "run_times": {"this_property": ["The learned potential PET-OMat, relaxations of a supercell with a vacancy (111 atoms, 1 defect position): 91 s on 16 vCPUs (AMD EPYC).", "r²SCAN relaxation in a fixed cell, 3 runs (2×2×2 k-mesh): from 2.0 min (111 atoms, 8 steps) to 2.4 min (112 atoms, 5 steps) on 16 vCPUs (AMD EPYC), summing to 6.7 min.", "r²SCAN single point, 6 runs (111 atoms): from 17 s (2×2×2 k-mesh) to 1.9 min (2×2×2 k-mesh, spin-polarised) on 16 vCPUs (AMD EPYC), summing to 5.9 min.", "r²SCAN single point, 2 runs (14 atoms): 2 s (128 k-points) and 2 s (4×4×4 k-mesh) on 4 vCPUs (AMD EPYC).", "Together these used 3.8 vCPU-hours.", "Its runs, timed or not, include those on the perfect crystal, but not any shared ones behind its element's energy."]}}